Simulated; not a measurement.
{"formula": "Cu3AgZn2", "space_group": "C2/m", "property": "plasma frequency and Fermi velocity", "method": {"name": "r²SCAN", "program": "The DFT code and BoltzTraP2 26.3.1", "known_error": "In our tests on 28 metals, its plasma frequencies missed the measured ones by 13% in the median and were mostly too high, most of all in the magnets Fe and FeSn, at 1.7 and 2.6 times the measured."}, "notes": ["BoltzTraP2 interpolated the bands from 16248 irreducible k-points. The sums over the Fermi surface are at 300 K, without spin–orbit coupling. The plasma frequency is Drude's, unscreened. All electrons are taken to have one mean free path λ, which isn't calculated. Correlations that make electrons heavier are left out."], "values": {"plasma_frequency_eV": 8.05, "rms_fermi_velocity_1e5_m_per_s": 11.4, "resistivity_times_mean_free_path_1e-16_ohm_m2": 8.99, "lowest_plasma_frequency_eV": 7.23, "highest_plasma_frequency_eV": 8.85, "resistivity_times_mean_free_path_along_best_axis_1e-16_ohm_m2": 7.78, "resistivity_times_mean_free_path_along_worst_axis_1e-16_ohm_m2": 10.7}, "structure": {"cell": {"a": 13.68, "b": 3.569, "c": 7.772, "beta": 123.49}, "sites": [["Cu", "4i", 0.0804, 0, 0.19], ["Cu", "4i", 0.2485, 0, 0.1178], ["Cu", "4i", 0.418, 0, 0.0392], ["Ag", "4i", 0.4128, 0, 0.5407], ["Zn", "4i", 0.0908, 0, 0.7378], ["Zn", "4i", 0.261, 0, 0.6527]], "relaxed_in": "r²SCAN", "starting_structure": "a calculated one from the Alexandria database"}, "ground_state": {"method": "r²SCAN", "program": "dft", "energy_above_hull_meV_per_atom": 50, "magnetic_order": "none"}, "notes_on_the_results": {"notes": ["The plasma frequency is 8.85 eV along b, 8.00 at 16° from [10−1] and 7.23 at 19° from [101], with a root mean square of 8.05. On their own k-mesh, these sums have 0.25 states per eV and atom at the Fermi level.", "The resistivity times λ is 7.78 × 10⁻¹⁶ Ω m² along b, 8.97 at 17° from c and 10.7 at 17° from the normal to the bc plane, with a harmonic mean of 8.99."]}, "run_times": {"this_property": ["r²SCAN single point with band energies, 39 runs (12 atoms, 288 k-points): from 12 s (bands at 454 k-points) to 92 s (bands at 855 k-points) on 16 vCPUs, summing to 22 min.", "BoltzTraP2, band interpolation and Boltzmann transport, 4 runs (12 atoms, 6 bands): from 16 s (124 irreducible k-points) to 51 s (2,684 irreducible k-points) on 4 vCPUs (AMD EPYC), summing to 1.7 min.", "BoltzTraP2, band interpolation and Boltzmann transport, 2 runs (12 atoms, 6 bands): 2.2 min (7,046 irreducible k-points) and 14 min (16,248 irreducible k-points) on 32 vCPUs.", "Together these used 14 vCPU-hours."]}}